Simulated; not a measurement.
{"series": "The hops that limit the travel of guests with a vacancy of Ca in fluorite-type CaF2, at the charge 0", "what_changes": "the guest", "about": "These values are gathered from the members' own records, and the series may have further members that aren't given here. A pair of members is compared in the methods that have both. The methods disagree on it if two put it in opposite orders, each by more than any stated margin, and it's otherwise too close to tell if one is within that margin. Signs are counted likewise. A percentage is null where the mean size is within the margin. Agreement between methods doesn't show that they're right.", "quantities": [{"quantity": "the migration volume, in Å³", "methods_and_checks": ["Plane-wave PAW DFT, from supercells' stresses, with each method on its own lattice. This kind missed its check against measurements. The main methods missed five measured migration volumes, all small, by 93% of their mean size on average. Only one was in a host with a gap, germanium, where r²SCAN has the right sign but over twice the size. No saddle's anisotropy was checked. A migration volume can depend on the supercell's size, mostly in oxides and Ge. In r²SCAN a larger supercell changed 13 of 77 migration volumes by over 10% and 0.5 Å³, with a median of 19% among those. Ten of them were among the 32 in oxides, and two among the five in Ge."], "members": [{"member": "Sn on a site of Ca paired with a vacancy of Ca", "note": "The atom that moves most is Ca.", "r²SCAN": 16.4, "HSE06": 18.7, "PBEsol": 17.0}, {"member": "Ti on a site of Ca paired with a vacancy of Ca", "note": "The atom that moves most is Ca.", "r²SCAN": 7.3, "HSE06": 8.2, "PBEsol": 7.9}], "agreement": {"margin": 0.7, "all methods": {"on_each_member's_sign": {"agree": 2, "disagree": 0}, "on_each_pair's_order": {"agree": 1, "disagree": 0}}, "HSE06 against r²SCAN": {"on_each_member's_sign": {"agree": 2, "disagree": 0}, "on_each_pair's_order": {"agree": 1, "disagree": 0}, "mean_difference": 1.6, "mean_absolute_difference_as_percent_of_the_mean_size": 13.5, "mean_absolute_difference_in_changes_between_members_as_percent_of_their_mean_size": 15.4}, "PBEsol against r²SCAN": {"on_each_member's_sign": {"agree": 2, "disagree": 0}, "on_each_pair's_order": {"agree": 1, "disagree": 0}, "mean_difference": 0.6, "mean_absolute_difference_as_percent_of_the_mean_size": 5.1, "mean_absolute_difference_in_changes_between_members_as_percent_of_their_mean_size": 0.0}}}]}